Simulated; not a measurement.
{"material": "amorphous Dy₁O₀.₉₁N₀.₃₉ on GaN", "family": "amorphous insulators on GaN and silicon carbide", "design": {"channel": "GaN", "host": "Dy", "guest": null, "share": 0.3, "nitrogen": 0.3}, "what": "one periodic stack of partly crystallised Dy₁O₀.₉₁N₀.₃₉ and GaN(0001), with two interfaces", "formula": "Dy46Ga120H18N140O48", "method": "Quenched from the melt with the learned potential PET-MAD, and partly relaxed in r²SCAN (our DFT code) with the channel's inner planes held. The barriers use this stack's line-up, HSE06 edges for the channel, and dielectric-dependent PBE0 edges for the vibrating glass. The channel is two mirrored halves, whose backs are capped with hydrogen and face each other across a gap.", "check_against_measurements": {"summary": "Barriers for holes were compared with 18 photoemission values from three groups, mostly of simple oxides on GaN. A change of insulator within one group's values was 0.63 eV off, against 1.03 eV for predicting no change, but among the metal oxides alone it was hardly better than predicting no change. Barriers for electrons failed the same check (1.6 eV off, no better than no change), and oxynitrides, the interface's own dipole and the other properties are unchecked.", "properties": {"barrier for holes": {"bar": "missed, with an error in a change of 0.63 eV, where 0.5 was allowed and predicting no change gives 1.03", "least_change_taken_as_resolved": "0.65 eV"}}, "failed": {"barrier for electrons": "an error in a change of 1.63 eV, against a bar of 0.50 and 1.60 for predicting no change"}}, "known_limit": "Against 12 measured cases on GaN and SiC, ten of this method's conduction edges were within about 0.8 eV, as often high as low. MgO's was about 3 eV too low, and that of an oxide of Al and Ti 1.5 eV too high. So a change in the barrier for electrons between insulators was no better than predicting none. Where our DFT code holds a lanthanide's 4f shell in the core, it uses pslibrary's PAW files with an added f projector. That projector was set by agreement with VASP, so a repeat in VASP isn't wholly independent.", "caveats": ["The learned potential treated Dy as Y. DFT has Dy with its 4f shell in the core, so the edges leave out any 4f levels.", "By our own rule, a cell is partly crystallised if its cations' strongest Bragg peak is over half a perfect crystal's. Glassy ones have 0.15 to 0.4 of it, and some lie between.", "The hybrid's gaps of these glasses can miss those of real films by about 2 eV either way. Silica's is 9.9 eV against a measured 8.9 (Afanas'ev and Stesmans, 2000), and MgO's barriers on GaN are 2.3 eV for holes and 0.1 for electrons, against a measured 1.2 and 2.8 (Supardan and colleagues, 2019)."], "quench_ps": 13.8, "partly_crystallised": true, "strongest_bragg_peak_of_the_cations": 0.597, "barriers_ev": {"electrons": 0.775, "holes": -0.708}, "r2scan_gap_at_one_k_point_ev": 1.554, "largest_force_left_ev_angstrom": 0.032, "structure_from_learned_potential": {"lattice_angstrom": [[9.567, 5.524, 0.0], [-9.567, 5.524, 0.0], [0.0, 0.0, 48.044]], "sites_fractional": [["Ga", 0.9971, 0.5107, 0.5832], ["Ga", 0.1696, 0.8342, 0.5756], ["Ga", 0.9871, 0.9891, 0.5826], ["Ga", 0.1646, 0.3355, 0.5853], ["Ga", 0.3329, 0.6584, 0.5843], ["Ga", 0.3263, 0.1734, 0.5854], ["Ga", 0.5127, 0.5087, 0.5826], ["Ga", 0.6615, 0.8451, 0.5836], ["Ga", 0.4917, 0.9983, 0.5881], ["Ga", 0.6677, 0.3241, 0.5843], ["Ga", 0.8318, 0.6682, 0.5852], ["Ga", 0.8437, 0.17, 0.5847], ["N", 0.1717, 0.6678, 0.5694], ["N", 0.3325, 0.0081, 0.5714], ["N", 0.1562, 0.1642, 0.5715], ["N", 0.3359, 0.4948, 0.5708], ["N", 0.4888, 0.8325, 0.5709], ["N", 0.5014, 0.3322, 0.5718], ["N", 0.6729, 0.6802, 0.5704], ["N", 0.8307, 0.0022, 0.5692], ["N", 0.666, 0.1572, 0.5718], ["N", 0.8261, 0.4994, 0.5706], ["N", 0.9994, 0.8286, 0.5699], ["N", 0.003, 0.3436, 0.5715], ["Ga", 0.1677, 0.6648, 0.5286], ["Ga", 0.3366, 0.0037, 0.5296], ["Ga", 0.1654, 0.1667, 0.5304], ["Ga", 0.3335, 0.4989, 0.5299], ["Ga", 0.4984, 0.8336, 0.5304], ["Ga", 0.5006, 0.3331, 0.5304], ["Ga", 0.668, 0.6692, 0.5299], ["Ga", 0.8323, 0.0004, 0.5293], ["Ga", 0.6667, 0.1646, 0.5308], ["Ga", 0.8318, 0.4998, 0.53], ["Ga", 0.9978, 0.8324, 0.5288], ["Ga", 0.0003, 0.3341, 0.5303], ["N", 0.0, 0.5, 0.5166], ["N", 0.1667, 0.8333, 0.5166], ["N", 0.0, 0.0, 0.5166], ["N", 0.1667, 0.3333, 0.5166], ["N", 0.3333, 0.6667, 0.5166], ["N", 0.3333, 0.1667, 0.5166], ["N", 0.5, 0.5, 0.5166], ["N", 0.6667, 0.8333, 0.5166], ["N", 0.5, 0.0, 0.5166], ["N", 0.6667, 0.3333, 0.5166], ["N", 0.8333, 0.6667, 0.5166], ["N", 0.8333, 0.1667, 0.5166], ["Ga", 0.0, 0.5, 0.4759], ["Ga", 0.1667, 0.8333, 0.4759], ["Ga", 0.0, 0.0, 0.4759], ["Ga", 0.1667, 0.3333, 0.4759], ["Ga", 0.3333, 0.6667, 0.4759], ["Ga", 0.3333, 0.1667, 0.4759], ["Ga", 0.5, 0.5, 0.4759], ["Ga", 0.6667, 0.8333, 0.4759], ["Ga", 0.5, 0.0, 0.4759], ["Ga", 0.6667, 0.3333, 0.4759], ["Ga", 0.8333, 0.6667, 0.4759], ["Ga", 0.8333, 0.1667, 0.4759], ["N", 0.1667, 0.6667, 0.4626], ["N", 0.3333, 1.0, 0.4626], ["N", 0.1667, 0.1667, 0.4626], ["N", 0.3333, 0.5, 0.4626], ["N", 0.5, 0.8333, 0.4626], ["N", 0.5, 0.3333, 0.4626], ["N", 0.6667, 0.6667, 0.4626], ["N", 0.8333, 1.0, 0.4626], ["N", 0.6667, 0.1667, 0.4626], ["N", 0.8333, 0.5, 0.4626], ["N", 0.0, 0.8333, 0.4626], ["N", 1.0, 0.3333, 0.4626], ["Ga", 0.1667, 0.6667, 0.4218], ["Ga", 0.3333, 1.0, 0.4218], ["Ga", 0.1667, 0.1667, 0.4218], ["Ga", 0.3333, 0.5, 0.4218], ["Ga", 0.5, 0.8333, 0.4218], ["Ga", 0.5, 0.3333, 0.4218], ["Ga", 0.6667, 0.6667, 0.4218], ["Ga", 0.8333, 1.0, 0.4218], ["Ga", 0.6667, 0.1667, 0.4218], ["Ga", 0.8333, 0.5, 0.4218], ["Ga", 0.0, 0.8333, 0.4218], ["Ga", 1.0, 0.3333, 0.4218], ["N", 0.0, 0.5, 0.4085], ["N", 0.1667, 0.8333, 0.4085], ["N", 0.0, 0.0, 0.4085], ["N", 0.1667, 0.3333, 0.4085], ["N", 0.3333, 0.6667, 0.4085], ["N", 0.3333, 0.1667, 0.4085], ["N", 0.5, 0.5, 0.4085], ["N", 0.6667, 0.8333, 0.4085], ["N", 0.5, 0.0, 0.4085], ["N", 0.6667, 0.3333, 0.4085], ["N", 0.8333, 0.6667, 0.4085], ["N", 0.8333, 0.1667, 0.4085], ["Ga", 0.0, 0.5, 0.3678], ["Ga", 0.1667, 0.8333, 0.3678], ["Ga", 0.0, 0.0, 0.3678], ["Ga", 0.1667, 0.3333, 0.3678], ["Ga", 0.3333, 0.6667, 0.3678], ["Ga", 0.3333, 0.1667, 0.3678], ["Ga", 0.5, 0.5, 0.3678], ["Ga", 0.6667, 0.8333, 0.3678], ["Ga", 0.5, 0.0, 0.3678], ["Ga", 0.6667, 0.3333, 0.3678], ["Ga", 0.8333, 0.6667, 0.3678], ["Ga", 0.8333, 0.1667, 0.3678], ["N", 0.1667, 0.6667, 0.3544], ["N", 0.3333, 1.0, 0.3544], ["N", 0.1667, 0.1667, 0.3544], ["N", 0.3333, 0.5, 0.3544], ["N", 0.5, 0.8333, 0.3544], ["N", 0.5, 0.3333, 0.3544], ["N", 0.6667, 0.6667, 0.3544], ["N", 0.8333, 1.0, 0.3544], ["N", 0.6667, 0.1667, 0.3544], ["N", 0.8333, 0.5, 0.3544], ["N", 0.0, 0.8333, 0.3544], ["N", 1.0, 0.3333, 0.3544], ["H", 0.3333, 1.0, 0.3332], ["H", 0.1667, 0.1667, 0.3332], ["H", 0.3333, 0.5, 0.3332], ["H", 0.5, 0.8333, 0.3332], ["H", 0.6667, 0.6667, 0.3332], ["H", 0.6667, 0.1667, 0.3332], ["H", 0.8333, 0.5, 0.3332], ["H", 0.0, 0.8333, 0.3332], ["H", 1.0, 0.3333, 0.3332], ["Ga", 0.0044, 0.496, 0.997], ["Ga", 0.1414, 0.8197, 0.9999], ["Ga", 0.0113, 0.021, 0.0029], ["Ga", 0.1874, 0.3471, 0.998], ["Ga", 0.3363, 0.6878, 0.0001], ["Ga", 0.337, 0.1619, 0.9989], ["Ga", 0.474, 0.4889, 0.996], ["Ga", 0.6662, 0.8259, 0.0021], ["Ga", 0.4754, 0.9715, 0.9985], ["Ga", 0.6756, 0.3364, 0.994], ["Ga", 0.8519, 0.6768, 0.999], ["Ga", 0.8275, 0.1626, 0.0071], ["N", 0.1588, 0.6634, 0.0135], ["N", 0.3213, 0.9898, 0.0127], ["N", 0.1827, 0.1804, 0.0143], ["N", 0.334, 0.5183, 0.0152], ["N", 0.5081, 0.8349, 0.0161], ["N", 0.5038, 0.334, 0.0096], ["N", 0.665, 0.6536, 0.0103], ["N", 0.8329, 0.999, 0.0147], ["N", 0.6542, 0.1575, 0.0106], ["N", 0.8388, 0.5, 0.0114], ["N", 0.9962, 0.8473, 0.0164], ["N", 0.0036, 0.3286, 0.0114], ["Ga", 0.1659, 0.6659, 0.0539], ["Ga", 0.3312, 0.9987, 0.0536], ["Ga", 0.1698, 0.1692, 0.0544], ["Ga", 0.3346, 0.503, 0.0544], ["Ga", 0.5005, 0.8331, 0.0553], ["Ga", 0.5011, 0.3344, 0.052], ["Ga", 0.6661, 0.663, 0.0526], ["Ga", 0.8331, 0.998, 0.0554], ["Ga", 0.662, 0.1655, 0.0535], ["Ga", 0.8341, 0.4997, 0.0527], ["Ga", 0.9996, 0.8344, 0.0555], ["Ga", 0.0034, 0.3356, 0.0538], ["N", 0.0, 0.5, 0.0674], ["N", 0.1667, 0.8333, 0.0674], ["N", 0.0, 0.0, 0.0674], ["N", 0.1667, 0.3333, 0.0674], ["N", 0.3333, 0.6667, 0.0674], ["N", 0.3333, 0.1667, 0.0674], ["N", 0.5, 0.5, 0.0674], ["N", 0.6667, 0.8333, 0.0674], ["N", 0.5, 0.0, 0.0674], ["N", 0.6667, 0.3333, 0.0674], ["N", 0.8333, 0.6667, 0.0674], ["N", 0.8333, 0.1667, 0.0674], ["Ga", 0.0, 0.5, 0.1081], ["Ga", 0.1667, 0.8333, 0.1081], ["Ga", 0.0, 0.0, 0.1081], ["Ga", 0.1667, 0.3333, 0.1081], ["Ga", 0.3333, 0.6667, 0.1081], ["Ga", 0.3333, 0.1667, 0.1081], ["Ga", 0.5, 0.5, 0.1081], ["Ga", 0.6667, 0.8333, 0.1081], ["Ga", 0.5, 0.0, 0.1081], ["Ga", 0.6667, 0.3333, 0.1081], ["Ga", 0.8333, 0.6667, 0.1081], ["Ga", 0.8333, 0.1667, 0.1081], ["N", 0.1667, 0.6667, 0.1214], ["N", 0.3333, 1.0, 0.1214], ["N", 0.1667, 0.1667, 0.1214], ["N", 0.3333, 0.5, 0.1214], ["N", 0.5, 0.8333, 0.1214], ["N", 0.5, 0.3333, 0.1214], ["N", 0.6667, 0.6667, 0.1214], ["N", 0.8333, 1.0, 0.1214], ["N", 0.6667, 0.1667, 0.1214], ["N", 0.8333, 0.5, 0.1214], ["N", 0.0, 0.8333, 0.1214], ["N", 1.0, 0.3333, 0.1214], ["Ga", 0.1667, 0.6667, 0.1622], ["Ga", 0.3333, 1.0, 0.1622], ["Ga", 0.1667, 0.1667, 0.1622], ["Ga", 0.3333, 0.5, 0.1622], ["Ga", 0.5, 0.8333, 0.1622], ["Ga", 0.5, 0.3333, 0.1622], ["Ga", 0.6667, 0.6667, 0.1622], ["Ga", 0.8333, 1.0, 0.1622], ["Ga", 0.6667, 0.1667, 0.1622], ["Ga", 0.8333, 0.5, 0.1622], ["Ga", 0.0, 0.8333, 0.1622], ["Ga", 1.0, 0.3333, 0.1622], ["N", 0.0, 0.5, 0.1755], ["N", 0.1667, 0.8333, 0.1755], ["N", 0.0, 0.0, 0.1755], ["N", 0.1667, 0.3333, 0.1755], ["N", 0.3333, 0.6667, 0.1755], ["N", 0.3333, 0.1667, 0.1755], ["N", 0.5, 0.5, 0.1755], ["N", 0.6667, 0.8333, 0.1755], ["N", 0.5, 0.0, 0.1755], ["N", 0.6667, 0.3333, 0.1755], ["N", 0.8333, 0.6667, 0.1755], ["N", 0.8333, 0.1667, 0.1755], ["Ga", 0.0, 0.5, 0.2162], ["Ga", 0.1667, 0.8333, 0.2162], ["Ga", 0.0, 0.0, 0.2162], ["Ga", 0.1667, 0.3333, 0.2162], ["Ga", 0.3333, 0.6667, 0.2162], ["Ga", 0.3333, 0.1667, 0.2162], ["Ga", 0.5, 0.5, 0.2162], ["Ga", 0.6667, 0.8333, 0.2162], ["Ga", 0.5, 0.0, 0.2162], ["Ga", 0.6667, 0.3333, 0.2162], ["Ga", 0.8333, 0.6667, 0.2162], ["Ga", 0.8333, 0.1667, 0.2162], ["N", 0.1667, 0.6667, 0.2296], ["N", 0.3333, 1.0, 0.2296], ["N", 0.1667, 0.1667, 0.2296], ["N", 0.3333, 0.5, 0.2296], ["N", 0.5, 0.8333, 0.2296], ["N", 0.5, 0.3333, 0.2296], ["N", 0.6667, 0.6667, 0.2296], ["N", 0.8333, 1.0, 0.2296], ["N", 0.6667, 0.1667, 0.2296], ["N", 0.8333, 0.5, 0.2296], ["N", 0.0, 0.8333, 0.2296], ["N", 1.0, 0.3333, 0.2296], ["H", 0.3333, 1.0, 0.2508], ["H", 0.1667, 0.1667, 0.2508], ["H", 0.3333, 0.5, 0.2508], ["H", 0.5, 0.8333, 0.2508], ["H", 0.6667, 0.6667, 0.2508], ["H", 0.6667, 0.1667, 0.2508], ["H", 0.8333, 0.5, 0.2508], ["H", 0.0, 0.8333, 0.2508], ["H", 1.0, 0.3333, 0.2508], ["Dy", 0.5884, 0.63, 0.8924], ["Dy", 0.9457, 0.8701, 0.882], ["O", 0.0493, 0.7899, 0.706], ["O", 0.8362, 0.6711, 0.624], ["Dy", 0.2106, 0.2103, 0.9368], ["O", 0.2989, 0.1971, 0.6232], ["O", 0.2931, 0.5305, 0.7408], ["O", 0.5895, 0.8361, 0.6773], ["Dy", 0.8985, 0.5624, 0.9344], ["Dy", 0.1176, 0.0056, 0.7064], ["Dy", 0.1522, 0.979, 0.8299], ["O", 0.6036, 0.6117, 0.7378], ["Dy", 0.3935, 0.7877, 0.7688], ["Dy", 0.5769, 0.2067, 0.8102], ["Dy", 0.8145, 0.0044, 0.7039], ["N", 0.01, 0.7667, 0.851], ["N", 0.3732, 0.1095, 0.7088], ["O", 0.8618, 0.3862, 0.9015], ["Dy", 0.6967, 0.1222, 0.6426], ["O", 0.2502, 0.2419, 0.741], ["O", 0.19, 0.3683, 0.7935], ["O", 0.4588, 0.0118, 0.9128], ["N", 0.066, 0.4492, 0.8489], ["O", 0.3775, 0.0907, 0.8448], ["Dy", 0.3572, 0.1252, 0.76], ["O", 0.1224, 0.6846, 0.914], ["N", 0.7294, 0.7739, 0.859], ["N", 0.7974, 0.3272, 0.7925], ["Dy", 0.5565, 0.8866, 0.9356], ["N", 0.3145, 0.4116, 0.9647], ["Dy", 0.2105, 0.878, 0.9386], ["O", 0.7997, 0.701, 0.9155], ["Dy", 0.4784, 0.6682, 0.71], ["Dy", 0.4248, 0.8042, 0.6472], ["O", 0.4214, 0.3062, 0.9061], ["N", 0.8337, 0.0059, 0.7931], ["N", 0.4628, 1.0, 0.6277], ["N", 0.3654, 0.7916, 0.7224], ["N", 0.3661, 0.8208, 0.9671], ["Dy", 0.8199, 0.3352, 0.8562], ["O", 0.9618, 0.2471, 0.7469], ["Dy", 0.4416, 0.3058, 0.861], ["Dy", 0.2536, 0.5507, 0.9358], ["Dy", 0.0363, 0.4463, 0.7785], ["N", 0.8827, 0.5484, 0.6758], ["N", 0.506, 0.3259, 0.7805], ["O", 0.1503, 0.986, 0.6611], ["Dy", 0.7992, 0.9905, 0.8383], ["O", 0.026, 0.0887, 0.966], ["O", 0.9341, 0.9518, 0.7388], ["Dy", 0.3714, 0.1002, 0.6551], ["Dy", 0.1431, 0.663, 0.7109], ["N", 0.7192, 0.1448, 0.6895], ["O", 0.8695, 0.8632, 0.6803], ["Dy", 0.7474, 0.1172, 0.7696], ["O", 0.6883, 0.4186, 0.7217], ["O", 0.2073, 0.7139, 0.6642], ["O", 0.7929, 0.6616, 0.7881], ["Dy", 0.895, 0.2652, 0.9323], ["Dy", 0.5142, 0.013, 0.7166], ["Dy", 0.3943, 0.4573, 0.771], ["Dy", 0.7403, 0.8071, 0.7672], ["O", 0.8886, 0.1745, 0.6228], ["N", 0.5063, 0.0402, 0.7707], ["O", 0.6922, 0.3006, 0.622], ["N", 0.6739, 0.1041, 0.8475], ["O", 0.2083, 0.6501, 0.7927], ["N", 0.6598, 0.4068, 0.8483], ["Dy", 0.4682, 0.9717, 0.8668], ["Dy", 0.8768, 0.8995, 0.9441], ["O", 0.6579, 0.9219, 0.739], ["O", 0.0312, 0.4744, 0.9585], ["O", 0.9638, 0.523, 0.7425], ["N", 0.0042, 0.7523, 0.9659], ["O", 0.3471, 0.4516, 0.688], ["Dy", 0.3797, 0.4207, 0.6439], ["Dy", 0.1542, 0.3442, 0.7156], ["O", 0.9384, 0.939, 0.6193], ["O", 0.3232, 0.6169, 0.6229], ["O", 0.3374, 0.1253, 0.9592], ["O", 0.6777, 0.8294, 0.9642], ["Dy", 0.0299, 0.7504, 0.6522], ["N", 0.0338, 0.0727, 0.8532], ["Dy", 0.8483, 0.3712, 0.7051], ["O", 0.118, 0.3311, 0.9144], ["Dy", 0.7843, 0.6347, 0.8326], ["O", 0.3517, 0.441, 0.8554], ["O", 0.795, 0.0392, 0.9249], ["O", 0.0939, 0.9794, 0.9185], ["Dy", 0.0526, 0.1316, 0.7735], ["O", 0.1718, 0.0314, 0.7871], ["Dy", 0.4786, 0.3531, 0.7071], ["Dy", 0.8117, 0.6608, 0.7059], ["Dy", 0.1176, 0.6556, 0.8681], ["O", 0.4827, 0.6697, 0.7916], ["Dy", 0.0605, 0.1188, 0.6426], ["O", 0.0677, 0.4463, 0.6908], ["N", 0.7195, 0.3384, 0.9552], ["O", 0.6363, 0.8765, 0.6209], ["O", 0.3276, 0.7622, 0.8513], ["Dy", 0.3033, 0.5815, 0.8252], ["Dy", 0.129, 0.3057, 0.8672], ["Dy", 0.5229, 0.2194, 0.9314], ["O", 0.4925, 0.3202, 0.6636], ["Dy", 0.7356, 0.4647, 0.7665], ["O", 0.5588, 0.5406, 0.6202], ["Dy", 0.725, 0.7749, 0.6456], ["Dy", 0.106, 0.4948, 0.6461], ["N", 0.4541, 0.6913, 0.9129], ["Dy", 0.7054, 0.4714, 0.6463], ["O", 0.0188, 0.5775, 0.619], ["O", 0.6362, 0.5945, 0.6768], ["O", 0.1658, 0.3422, 0.6253], ["O", 0.0436, 0.1519, 0.688]]}, "structure_after_r2scan": {"lattice_angstrom": [[9.567, 5.524, 0.0], [-9.567, 5.524, 0.0], [0.0, 0.0, 48.044]], "sites_fractional": [["Ga", 0.9968, 0.5086, 0.5835], ["Ga", 0.1693, 0.8325, 0.5768], ["Ga", 0.9865, 0.9875, 0.583], ["Ga", 0.1649, 0.3343, 0.5856], ["Ga", 0.3332, 0.6581, 0.5851], ["Ga", 0.3261, 0.1715, 0.5858], ["Ga", 0.5121, 0.5075, 0.5831], ["Ga", 0.6616, 0.8442, 0.5841], ["Ga", 0.4906, 0.9949, 0.5886], ["Ga", 0.6667, 0.3214, 0.5847], ["Ga", 0.8319, 0.6658, 0.5857], ["Ga", 0.8438, 0.1691, 0.585], ["N", 0.1717, 0.6666, 0.5697], ["N", 0.3321, 0.0066, 0.5716], ["N", 0.1562, 0.1628, 0.5716], ["N", 0.336, 0.4946, 0.571], ["N", 0.4891, 0.8307, 0.571], ["N", 0.5009, 0.331, 0.572], ["N", 0.6731, 0.679, 0.5707], ["N", 0.8306, 0.0011, 0.5693], ["N", 0.6658, 0.1554, 0.5718], ["N", 0.8254, 0.4972, 0.5707], ["N", 0.9991, 0.827, 0.5701], ["N", 0.0033, 0.3423, 0.5714], ["Ga", 0.1679, 0.665, 0.5291], ["Ga", 0.3363, 0.0034, 0.53], ["Ga", 0.1653, 0.1666, 0.5307], ["Ga", 0.3335, 0.499, 0.5303], ["Ga", 0.4983, 0.8334, 0.5307], ["Ga", 0.5006, 0.333, 0.5307], ["Ga", 0.6681, 0.6693, 0.5303], ["Ga", 0.8322, 0.0003, 0.5296], ["Ga", 0.6666, 0.1642, 0.531], ["Ga", 0.8315, 0.4995, 0.5303], ["Ga", 0.998, 0.8322, 0.5292], ["Ga", 0.0004, 0.334, 0.5305], ["N", 0.0, 0.5, 0.5166], ["N", 0.1667, 0.8333, 0.5166], ["N", 0.0, 0.0, 0.5166], ["N", 0.1667, 0.3333, 0.5166], ["N", 0.3333, 0.6667, 0.5166], ["N", 0.3333, 0.1667, 0.5166], ["N", 0.5, 0.5, 0.5166], ["N", 0.6667, 0.8333, 0.5166], ["N", 0.5, 0.0, 0.5166], ["N", 0.6667, 0.3333, 0.5166], ["N", 0.8333, 0.6667, 0.5166], ["N", 0.8333, 0.1667, 0.5166], ["Ga", 0.0, 0.5, 0.4759], ["Ga", 0.1667, 0.8333, 0.4759], ["Ga", 0.0, 0.0, 0.4759], ["Ga", 0.1667, 0.3333, 0.4759], ["Ga", 0.3333, 0.6667, 0.4759], ["Ga", 0.3333, 0.1667, 0.4759], ["Ga", 0.5, 0.5, 0.4759], ["Ga", 0.6667, 0.8333, 0.4759], ["Ga", 0.5, 0.0, 0.4759], ["Ga", 0.6667, 0.3333, 0.4759], ["Ga", 0.8333, 0.6667, 0.4759], ["Ga", 0.8333, 0.1667, 0.4759], ["N", 0.1667, 0.6667, 0.4626], ["N", 0.3333, 1.0, 0.4626], ["N", 0.1667, 0.1667, 0.4626], ["N", 0.3333, 0.5, 0.4626], ["N", 0.5, 0.8333, 0.4626], ["N", 0.5, 0.3333, 0.4626], ["N", 0.6667, 0.6667, 0.4626], ["N", 0.8333, 1.0, 0.4626], ["N", 0.6667, 0.1667, 0.4626], ["N", 0.8333, 0.5, 0.4626], ["N", 0.0, 0.8333, 0.4626], ["N", 1.0, 0.3333, 0.4626], ["Ga", 0.1667, 0.6667, 0.4218], ["Ga", 0.3333, 1.0, 0.4218], ["Ga", 0.1667, 0.1667, 0.4218], ["Ga", 0.3333, 0.5, 0.4218], ["Ga", 0.5, 0.8333, 0.4218], ["Ga", 0.5, 0.3333, 0.4218], ["Ga", 0.6667, 0.6667, 0.4218], ["Ga", 0.8333, 1.0, 0.4218], ["Ga", 0.6667, 0.1667, 0.4218], ["Ga", 0.8333, 0.5, 0.4218], ["Ga", 0.0, 0.8333, 0.4218], ["Ga", 1.0, 0.3333, 0.4218], ["N", 0.0, 0.5, 0.4085], ["N", 0.1667, 0.8333, 0.4085], ["N", 0.0, 0.0, 0.4085], ["N", 0.1667, 0.3333, 0.4085], ["N", 0.3333, 0.6667, 0.4085], ["N", 0.3333, 0.1667, 0.4085], ["N", 0.5, 0.5, 0.4085], ["N", 0.6667, 0.8333, 0.4085], ["N", 0.5, 0.0, 0.4085], ["N", 0.6667, 0.3333, 0.4085], ["N", 0.8333, 0.6667, 0.4085], ["N", 0.8333, 0.1667, 0.4085], ["Ga", 0.0, 0.5, 0.3678], ["Ga", 0.1667, 0.8333, 0.3678], ["Ga", 0.0, 0.0, 0.3678], ["Ga", 0.1667, 0.3333, 0.3678], ["Ga", 0.3333, 0.6667, 0.3678], ["Ga", 0.3333, 0.1667, 0.3678], ["Ga", 0.5, 0.5, 0.3678], ["Ga", 0.6667, 0.8333, 0.3678], ["Ga", 0.5, 0.0, 0.3678], ["Ga", 0.6667, 0.3333, 0.3678], ["Ga", 0.8333, 0.6667, 0.3678], ["Ga", 0.8333, 0.1667, 0.3678], ["N", 0.1667, 0.6667, 0.3544], ["N", 0.3333, 1.0, 0.3544], ["N", 0.1667, 0.1667, 0.3544], ["N", 0.3333, 0.5, 0.3544], ["N", 0.5, 0.8333, 0.3544], ["N", 0.5, 0.3333, 0.3544], ["N", 0.6667, 0.6667, 0.3544], ["N", 0.8333, 1.0, 0.3544], ["N", 0.6667, 0.1667, 0.3544], ["N", 0.8333, 0.5, 0.3544], ["N", 0.0, 0.8333, 0.3544], ["N", 1.0, 0.3333, 0.3544], ["H", 0.3333, 1.0, 0.3332], ["H", 0.1667, 0.1667, 0.3332], ["H", 0.3333, 0.5, 0.3332], ["H", 0.5, 0.8333, 0.3332], ["H", 0.6667, 0.6667, 0.3332], ["H", 0.6667, 0.1667, 0.3332], ["H", 0.8333, 0.5, 0.3332], ["H", 0.0, 0.8333, 0.3332], ["H", 1.0, 0.3333, 0.3332], ["Ga", 0.0064, 0.4969, 0.9967], ["Ga", 0.1433, 0.82, 0.9997], ["Ga", 0.0126, 0.0209, 0.0025], ["Ga", 0.1888, 0.347, 0.9978], ["Ga", 0.3379, 0.6891, 0.9999], ["Ga", 0.3385, 0.1622, 0.9987], ["Ga", 0.4754, 0.4895, 0.9959], ["Ga", 0.6674, 0.8269, 0.0019], ["Ga", 0.4776, 0.9725, 0.9981], ["Ga", 0.6775, 0.3386, 0.9935], ["Ga", 0.8545, 0.6773, 0.9984], ["Ga", 0.8298, 0.1635, 0.0066], ["N", 0.1607, 0.664, 0.0135], ["N", 0.3229, 0.9901, 0.0125], ["N", 0.1836, 0.1801, 0.0141], ["N", 0.336, 0.5191, 0.0149], ["N", 0.5094, 0.8355, 0.016], ["N", 0.5046, 0.3345, 0.0097], ["N", 0.6671, 0.6548, 0.0101], ["N", 0.8347, 0.9997, 0.0145], ["N", 0.6567, 0.1593, 0.0103], ["N", 0.8411, 0.5008, 0.0113], ["N", 0.998, 0.8478, 0.0161], ["N", 0.0054, 0.3297, 0.0115], ["Ga", 0.166, 0.6659, 0.0538], ["Ga", 0.3312, 0.9986, 0.0534], ["Ga", 0.17, 0.1693, 0.0542], ["Ga", 0.3346, 0.5033, 0.0542], ["Ga", 0.5006, 0.8332, 0.0552], ["Ga", 0.5012, 0.3344, 0.0519], ["Ga", 0.6663, 0.6627, 0.0523], ["Ga", 0.8333, 0.9982, 0.0552], ["Ga", 0.6621, 0.1655, 0.0532], ["Ga", 0.8344, 0.4999, 0.0525], ["Ga", 0.9997, 0.8346, 0.0552], ["Ga", 0.0037, 0.3357, 0.0537], ["N", 0.0, 0.5, 0.0674], ["N", 0.1667, 0.8333, 0.0674], ["N", 0.0, 0.0, 0.0674], ["N", 0.1667, 0.3333, 0.0674], ["N", 0.3333, 0.6667, 0.0674], ["N", 0.3333, 0.1667, 0.0674], ["N", 0.5, 0.5, 0.0674], ["N", 0.6667, 0.8333, 0.0674], ["N", 0.5, 0.0, 0.0674], ["N", 0.6667, 0.3333, 0.0674], ["N", 0.8333, 0.6667, 0.0674], ["N", 0.8333, 0.1667, 0.0674], ["Ga", 0.0, 0.5, 0.1081], ["Ga", 0.1667, 0.8333, 0.1081], ["Ga", 0.0, 0.0, 0.1081], ["Ga", 0.1667, 0.3333, 0.1081], ["Ga", 0.3333, 0.6667, 0.1081], ["Ga", 0.3333, 0.1667, 0.1081], ["Ga", 0.5, 0.5, 0.1081], ["Ga", 0.6667, 0.8333, 0.1081], ["Ga", 0.5, 0.0, 0.1081], ["Ga", 0.6667, 0.3333, 0.1081], ["Ga", 0.8333, 0.6667, 0.1081], ["Ga", 0.8333, 0.1667, 0.1081], ["N", 0.1667, 0.6667, 0.1214], ["N", 0.3333, 1.0, 0.1214], ["N", 0.1667, 0.1667, 0.1214], ["N", 0.3333, 0.5, 0.1214], ["N", 0.5, 0.8333, 0.1214], ["N", 0.5, 0.3333, 0.1214], ["N", 0.6667, 0.6667, 0.1214], ["N", 0.8333, 1.0, 0.1214], ["N", 0.6667, 0.1667, 0.1214], ["N", 0.8333, 0.5, 0.1214], ["N", 0.0, 0.8333, 0.1214], ["N", 1.0, 0.3333, 0.1214], ["Ga", 0.1667, 0.6667, 0.1622], ["Ga", 0.3333, 1.0, 0.1622], ["Ga", 0.1667, 0.1667, 0.1622], ["Ga", 0.3333, 0.5, 0.1622], ["Ga", 0.5, 0.8333, 0.1622], ["Ga", 0.5, 0.3333, 0.1622], ["Ga", 0.6667, 0.6667, 0.1622], ["Ga", 0.8333, 1.0, 0.1622], ["Ga", 0.6667, 0.1667, 0.1622], ["Ga", 0.8333, 0.5, 0.1622], ["Ga", 0.0, 0.8333, 0.1622], ["Ga", 1.0, 0.3333, 0.1622], ["N", 0.0, 0.5, 0.1755], ["N", 0.1667, 0.8333, 0.1755], ["N", 0.0, 0.0, 0.1755], ["N", 0.1667, 0.3333, 0.1755], ["N", 0.3333, 0.6667, 0.1755], ["N", 0.3333, 0.1667, 0.1755], ["N", 0.5, 0.5, 0.1755], ["N", 0.6667, 0.8333, 0.1755], ["N", 0.5, 0.0, 0.1755], ["N", 0.6667, 0.3333, 0.1755], ["N", 0.8333, 0.6667, 0.1755], ["N", 0.8333, 0.1667, 0.1755], ["Ga", 0.0, 0.5, 0.2162], ["Ga", 0.1667, 0.8333, 0.2162], ["Ga", 0.0, 0.0, 0.2162], ["Ga", 0.1667, 0.3333, 0.2162], ["Ga", 0.3333, 0.6667, 0.2162], ["Ga", 0.3333, 0.1667, 0.2162], ["Ga", 0.5, 0.5, 0.2162], ["Ga", 0.6667, 0.8333, 0.2162], ["Ga", 0.5, 0.0, 0.2162], ["Ga", 0.6667, 0.3333, 0.2162], ["Ga", 0.8333, 0.6667, 0.2162], ["Ga", 0.8333, 0.1667, 0.2162], ["N", 0.1667, 0.6667, 0.2296], ["N", 0.3333, 1.0, 0.2296], ["N", 0.1667, 0.1667, 0.2296], ["N", 0.3333, 0.5, 0.2296], ["N", 0.5, 0.8333, 0.2296], ["N", 0.5, 0.3333, 0.2296], ["N", 0.6667, 0.6667, 0.2296], ["N", 0.8333, 1.0, 0.2296], ["N", 0.6667, 0.1667, 0.2296], ["N", 0.8333, 0.5, 0.2296], ["N", 0.0, 0.8333, 0.2296], ["N", 1.0, 0.3333, 0.2296], ["H", 0.3333, 1.0, 0.2508], ["H", 0.1667, 0.1667, 0.2508], ["H", 0.3333, 0.5, 0.2508], ["H", 0.5, 0.8333, 0.2508], ["H", 0.6667, 0.6667, 0.2508], ["H", 0.6667, 0.1667, 0.2508], ["H", 0.8333, 0.5, 0.2508], ["H", 0.0, 0.8333, 0.2508], ["H", 1.0, 0.3333, 0.2508], ["Dy", 0.5946, 0.6299, 0.8921], ["Dy", 0.9491, 0.8696, 0.882], ["O", 0.0464, 0.7814, 0.7046], ["O", 0.8347, 0.6656, 0.6243], ["Dy", 0.2121, 0.209, 0.9357], ["O", 0.2991, 0.1928, 0.6236], ["O", 0.3048, 0.5291, 0.741], ["O", 0.5983, 0.828, 0.6772], ["Dy", 0.8979, 0.5665, 0.9337], ["Dy", 0.1143, 0.9985, 0.7067], ["Dy", 0.1535, 0.9756, 0.8305], ["O", 0.6115, 0.6062, 0.7379], ["Dy", 0.3948, 0.7702, 0.7668], ["Dy", 0.5705, 0.1842, 0.8088], ["Dy", 0.8093, 0.9913, 0.7034], ["N", 0.0108, 0.7635, 0.8513], ["N", 0.3705, 0.1013, 0.7086], ["O", 0.8721, 0.3938, 0.9003], ["Dy", 0.6945, 0.1132, 0.6427], ["O", 0.2477, 0.2326, 0.7413], ["O", 0.1842, 0.3557, 0.7927], ["O", 0.4539, 0.008, 0.9131], ["N", 0.0642, 0.444, 0.8471], ["O", 0.3779, 0.0867, 0.8449], ["Dy", 0.3517, 0.1136, 0.7603], ["O", 0.1194, 0.6866, 0.9138], ["N", 0.7329, 0.776, 0.8593], ["N", 0.791, 0.3146, 0.7926], ["Dy", 0.5534, 0.8845, 0.9352], ["N", 0.3146, 0.4104, 0.9646], ["Dy", 0.2104, 0.8772, 0.9381], ["O", 0.7999, 0.7039, 0.9156], ["Dy", 0.4842, 0.6578, 0.7097], ["Dy", 0.4212, 0.7984, 0.6499], ["O", 0.4145, 0.2979, 0.9057], ["N", 0.8327, 0.9997, 0.7933], ["N", 0.4568, 0.989, 0.6279], ["N", 0.3678, 0.7841, 0.7193], ["N", 0.3685, 0.8221, 0.9671], ["Dy", 0.8159, 0.3335, 0.8551], ["O", 0.9616, 0.2415, 0.7473], ["Dy", 0.4426, 0.304, 0.8603], ["Dy", 0.2566, 0.5464, 0.9356], ["Dy", 0.0314, 0.4367, 0.7796], ["N", 0.8795, 0.537, 0.6764], ["N", 0.5019, 0.3127, 0.7807], ["O", 0.1498, 0.9829, 0.6612], ["Dy", 0.8014, 0.9901, 0.8388], ["O", 0.0281, 0.0882, 0.9657], ["O", 0.9313, 0.9419, 0.7386], ["Dy", 0.371, 0.0943, 0.656], ["Dy", 0.1416, 0.656, 0.7107], ["N", 0.7168, 0.1358, 0.6893], ["O", 0.8722, 0.8537, 0.6799], ["Dy", 0.7488, 0.1075, 0.7688], ["O", 0.6856, 0.4061, 0.7223], ["O", 0.2005, 0.7065, 0.664], ["O", 0.7918, 0.6523, 0.7885], ["Dy", 0.8996, 0.2732, 0.9314], ["Dy", 0.5129, 0.0079, 0.7178], ["Dy", 0.3921, 0.447, 0.7723], ["Dy", 0.7467, 0.8017, 0.767], ["O", 0.8895, 0.1751, 0.6228], ["N", 0.5026, 0.0273, 0.77], ["O", 0.6862, 0.2922, 0.6222], ["N", 0.6711, 0.1003, 0.8483], ["O", 0.21, 0.6428, 0.791], ["N", 0.6643, 0.4175, 0.8515], ["Dy", 0.4636, 0.967, 0.8672], ["Dy", 0.8738, 0.907, 0.9428], ["O", 0.6559, 0.9091, 0.7392], ["O", 0.0339, 0.4744, 0.9583], ["O", 0.9641, 0.5141, 0.7428], ["N", 0.0065, 0.7488, 0.9661], ["O", 0.3464, 0.4426, 0.6887], ["Dy", 0.3793, 0.414, 0.6449], ["Dy", 0.1537, 0.3385, 0.7164], ["O", 0.9386, 0.9375, 0.6195], ["O", 0.3232, 0.6185, 0.6235], ["O", 0.34, 0.1276, 0.9592], ["O", 0.6776, 0.8324, 0.9642], ["Dy", 0.0263, 0.7468, 0.6538], ["N", 0.0354, 0.0698, 0.8528], ["Dy", 0.848, 0.3636, 0.7059], ["O", 0.1207, 0.3329, 0.9139], ["Dy", 0.7863, 0.6359, 0.8332], ["O", 0.3473, 0.4342, 0.854], ["O", 0.7958, 0.0435, 0.9251], ["O", 0.0955, 0.9803, 0.9187], ["Dy", 0.0542, 0.1283, 0.7745], ["O", 0.1696, 0.0247, 0.7876], ["Dy", 0.476, 0.3422, 0.708], ["Dy", 0.8082, 0.6496, 0.7065], ["Dy", 0.1123, 0.647, 0.8685], ["O", 0.4795, 0.6579, 0.7922], ["Dy", 0.0624, 0.1165, 0.6432], ["O", 0.0691, 0.4412, 0.6911], ["N", 0.7199, 0.3438, 0.9546], ["O", 0.6379, 0.8757, 0.6213], ["O", 0.3214, 0.757, 0.8515], ["Dy", 0.3028, 0.5815, 0.8253], ["Dy", 0.1288, 0.3041, 0.8665], ["Dy", 0.5202, 0.2165, 0.9309], ["O", 0.4916, 0.3142, 0.6642], ["Dy", 0.7308, 0.4543, 0.7673], ["O", 0.5566, 0.5372, 0.6206], ["Dy", 0.723, 0.7683, 0.6458], ["Dy", 0.1035, 0.4895, 0.6464], ["N", 0.4562, 0.6896, 0.9129], ["Dy", 0.7043, 0.465, 0.6467], ["O", 0.0155, 0.5718, 0.6192], ["O", 0.6344, 0.587, 0.6771], ["O", 0.1677, 0.3404, 0.6252], ["O", 0.0419, 0.1452, 0.6885]]}, "definitions": "The barrier for holes is the channel's valence edge less the insulator's, and that for electrons is the insulator's conduction edge less the channel's. By our own rule, the glass's valence edge passes over one filled level for every 20 anions, which in oxides usually puts it 0.2 to 0.7 eV under the highest, and with nitrogen can put it further. Its conduction edge passes over up to as many empty levels that are spread over fewer than ten atoms.", "run_times": ["r²SCAN and HSE06 on the channel's crystal in our DFT code (4 atoms): 11 s on 16 vCPUs (Intel Xeon).", "melt, quench and vibrations of the glass with PET-MAD, 6 runs (99 atoms): 1,450 to 2,124 s each on 4 vCPUs (AMD EPYC).", "r²SCAN relaxation of the glass in our DFT code, 6 runs (99 atoms): 302 to 860 s each on 16 vCPUs (Intel Xeon).", "levels of the glass in our DFT code, once with HSE06 and twice with dielectric-dependent PBE0, 6 runs (99 atoms): 347 to 723 s each on 16 vCPUs (Intel Xeon).", "melt and quench of the insulator on the channel with PET-MAD, 10 runs (282 atoms): 694 to 2,727 s each on 16 vCPUs (AMD EPYC, Intel Xeon).", "r²SCAN relaxation of the stack in our DFT code, 10 runs (372 atoms): 492 to 1,086 s each on 16 vCPUs (Intel Xeon)."]}